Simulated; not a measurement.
{"formula": "Au3SbTe", "space_group": "R3m", "property": "relaxed structure and formation energy", "method": {"name": "r²SCAN+rVV10", "program": "our DFT code"}, "notes": ["A learned potential took the relaxation's first steps, and DFT finished it. No distortion of lower symmetry was looked for, except any that an order of spins or orbitals brings, so the crystal may be unstable against one.", "The values with spin–orbit coupling rest on a further run, with no atom moved. All the others leave it out. In our tests on six compounds, our DFT code and VASP differed by 0.01 eV per atom on average in the coupling's effect on the formation energy.", "The hull is built from a list of measured and predicted phases of these elements, in the same method. Most of those were relaxed by a learned potential and then loosely by DFT, which in a few left the potential's cell as it was.", "In our tests the cohesive energies of 22 transition metals missed by 0.4 eV per atom on average, and a compound carries its elements' errors in proportion.", "The states at the Fermi level are averaged over about 0.1 eV.", "The formation energy is relative to fcc Au, rhombohedral Sb and trigonal Te.", "Our list of phases has no other structure of this formula, so none was compared."], "structure": {"cell": {"a": 8.464, "c": 6.621}, "sites": [["Au", "9b", 0.1657, 0.8343, 0], ["Sb", "3a", 0, 0, 0.4386], ["Te", "3a", 0, 0, 0.8608]], "relaxed_in": "r²SCAN+rVV10", "before_relaxation": {"source": "a calculated one from the Alexandria database", "space_group": "R3m", "cell": {"a": 8.606, "c": 6.724}, "sites": [["Au", "9b", 0.1658, 0.8342, 0], ["Sb", "3a", 0, 0, 0.4374], ["Te", "3a", 0, 0, 0.862]]}}, "values": {"formation_energy_eV_per_atom": 0.06, "energy_above_hull_meV_per_atom": 131, "cohesive_energy_eV_per_atom": 3.29, "band_gap_eV": 0.0, "states_at_fermi_level_per_eV_per_atom": 0.05, "unenhanced_sommerfeld_coefficient_mJ_per_K2_per_mol_of_atoms": 0.11, "density_g_per_cm3": 10.19, "volume_Å3_per_atom": 27.38, "magnetic_order": "none", "formation_energy_with_spin_orbit_eV_per_atom": 0.088, "band_gap_with_spin_orbit_eV": 0.0, "states_at_fermi_level_with_spin_orbit_per_eV_per_atom": 0.04, "dimensions_of_bonding": 3, "is_polar": true, "nearest_neighbours_Å": {"Au–Sb": 2.55, "Au–Te": 2.6}, "neighbours": {"Au": "1 Sb at 2.55 Å, 1 Te at 2.60 Å (Sb–Au–Te 175°) and 4 Au at 3.29 Å", "Sb": "3 Au at 2.55 Å and 1 Te at 2.80 Å [1 more Te at 3.83 Å]", "Te": "3 Au at 2.60 Å and 1 Sb at 2.80 Å [TeAu₃Sb tetrahedron]"}, "lowest_mixture_of_other_formulas": [{"formula": "AuSbTe", "space_group": "C2/c", "share_of_atoms": 0.6, "formation_energy_eV_per_atom": -0.118, "structure_is_from": "OQMD"}, {"formula": "Au", "share_of_atoms": 0.4}], "energy_above_that_mixture_meV_per_atom": 131}, "notes_on_the_results": {"notes": ["No lower state came from starting with parallel spins.", "It has no gap, as the valence and conduction bands overlap, by at least 0.23 eV.", "With spin–orbit coupling it has no gap, as the valence and conduction bands overlap by at least 0.29 eV. Without it there is none, as they overlap by at least 0.23 eV. The two overlaps come from different k-points, so a change in them needn't all be the coupling's."], "on_the_method": {"known_error": "On compounds with a large volume per atom in our tests, it missed measured formation enthalpies by 0.06 eV per atom and volumes by 1.7% on average. Its competing phases and elements may have used any of our builds. Put on one zero, their energies agreed within 0.13 meV per atom in nine of ten, but about one magnetic run in fifty ended in another state."}}, "run_times": {"relaxation_and_ground_state": ["The learned potential PET-MAD, first guess at the structure, which DFT may not use (5 atoms): 14 s on 4 vCPUs (AMD EPYC).", "Our DFT code, r²SCAN+rVV10 single point, 6 runs (5 atoms): from 9 s (7×7×7 k-mesh, light settings) to 17 s (7×7×7 k-mesh, spin-polarised, light settings) on 4 vCPUs (AMD EPYC), summing to 85 s.", "Our DFT code, r²SCAN+rVV10 relaxation (5 atoms, 180 k-points, 6 steps): 17 s on 4 vCPUs (AMD EPYC).", "Our DFT code, r²SCAN+rVV10 single point with band energies, 3 runs (5 atoms, 176 k-points): from 10 s (bands at 18 k-points) to 24 s (bands at 117 k-points) on 4 vCPUs (AMD EPYC), summing to 45 s.", "Our DFT code, r²SCAN+rVV10 single point with band energies (5 atoms, 176 k-points, bands at 607 k-points): 22 s on 16 vCPUs (AMD EPYC).", "Our DFT code, r²SCAN+rVV10 single point with density of states (5 atoms, 180 k-points, 1,440-point k-mesh for the density of states): 16 s on 4 vCPUs (AMD EPYC).", "Our DFT code, r²SCAN+rVV10+SOC single point with density of states (5 atoms, 180 k-points, 1,440-point k-mesh for the density of states): 22 s on 16 vCPUs (AMD EPYC).", "Our DFT code, r²SCAN+rVV10+SOC single point with band energies (5 atoms, 180 k-points, bands at 10 k-points): 12 s on 16 vCPUs (AMD EPYC).", "Together these used 27 vCPU-minutes."]}}